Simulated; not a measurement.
{"formula": "TaO(PO4)", "space_group": "P4/n", "property": "large polarons", "method": {"name": "r²SCAN, by Fröhlich's model and Feynman's solution of it, from the band masses, the Born charges and the vibrations at Γ", "program": "dft", "known_error": "In our tests on six simple semiconductors and halides, the electrons' coupling lay within 20% of the value that follows from measurements in five (listed by Devreese, arXiv:cond-mat/0004497) and was half of it in CuCl (whose measured phonon we took from memory), and holes, edges of d or f bands and compounds of Pb, Bi or Po weren't tested."}, "notes": ["Spin–orbit coupling is left out. Where an edge is made of the levels of Ta, other than s levels, it can change that carrier's mass severalfold, and the other values change with the mass.", "Masses are in electron masses, at the polar phonons' energy from each band edge, and α is the Fröhlich coupling. The model leaves out short-range forces, which can trap a carrier whatever its α.", "Here k is in the reciprocal vectors of the cell that is given.", "The remaining notes are on the crystal's structure and ground state.", "In a wide-gap oxide of Ti, V, Nb, Ta, Mo or W, the gap in r²SCAN is typically 0 to 15% below the measured edge of absorption, by our tests."], "caution": "Some of these results are doubtful; see the notes after them.", "values": {"electron_frohlich_coupling": 3.58, "electron_polaron_binding_meV": 333, "electron_polaron_mass_m_e": 4.7, "hole_frohlich_coupling": 3.72, "hole_polaron_binding_meV": 347, "hole_polaron_mass_m_e": null, "mean_longitudinal_polar_phonon_meV": 88}, "structure": {"origin_choice": 2, "cell": {"a": 6.447, "c": 3.998}, "sites": [["Ta", "2c", 0.25, 0.25, 0.2677], ["P", "2a", 0.25, 0.75, 0], ["O", "2c", 0.25, 0.25, 0.7206], ["O", "8g", 0.0557, 0.738, 0.7821]], "relaxed_in": "r²SCAN", "starting_structure": "a calculated one from the Materials Project"}, "ground_state": {"method": "r²SCAN", "program": "dft", "energy_above_hull_meV_per_atom": 20, "magnetic_order": "none"}, "notes_on_the_results": {"notes": ["ε∞ is 3.72 and ε₀ is 11.5, and 1/ε∞ − 1/ε₀, as a mean over directions, is 0.182. The longitudinal polar modes that screen most lie between 40 and 153 meV. One mean stands for them only roughly.", "Electrons, at a point near k = (0.47, 0.4, 0): the conductivity mass is 2.0, and α uses ⟨√m⟩² = 2.3. Summed over the polar modes, α is 3.58, and with a mean phonon of 88 meV the length √(ħ/2mω) is 4.3 Å. The polaron is bound by 333 meV, and its mass is 4.7. So heavy a carrier, with so short a length, may really be a small polaron, which this model doesn't describe.", "Holes, at R: the conductivity mass is 2.5, and α uses ⟨√m⟩² = 2.5, over 2 bands. Summed over the polar modes, α is 3.72, and with a mean phonon of 88 meV the length √(ħ/2mω) is 4.2 Å. The polaron is bound by 347 meV, and its mass is 7.4. With the band's anisotropy, the coupling adds to the polaron's mass, to first order, as α = 4.56 would in a round band. The bands' mixing, which is left out, would make the polaron heavier. By direction and band, the masses run from about 1.1 to 16 or more, so one mass stands for them only roughly. So heavy a carrier, with so short a length, may really be a small polaron, which this model doesn't describe. The band is no ellipsoid, and by a rough estimate its warping could change the polaron's mass by over a fifth. So the polaron's mass counts as no value. Another valley at Γ, 0.07 eV further from the gap, is left out.", "Each band within 0.12 eV of an edge is calculated out to 0.4 Å⁻¹ from it, and interpolated smoothly between the calculated directions. The conductivity mass is from the carriers' mean squared speed in those bands, by Boltzmann's weights. Their kT is set to two fifths of the phonons' energy, so that a parabolic band's current would be carried at that energy.", "For the coupling and the range of masses, a band is taken as a parabola in each direction, which understates α and the polaron's mass where it flattens further out. Where it doesn't reach the phonons' energy, the parabola is fitted where it comes nearest to that, and is rough. In the coupling, a split-off band counts by its Boltzmann factor at 300 K, or is left out if it's over 0.04 eV away and flat in some direction. A polaron's mass is the conductivity mass times the factor that Feynman's whole solution gives for the ellipsoid that best fits its band.", "The remaining notes are on the crystal's structure and ground state.", "The crystal lies 20 meV per atom above another structure of this formula, one from the Materials Project in space group Pnma."]}, "run_times": {"this_property": ["r²SCAN DFPT Γ-point phonons, permittivity and Born charges with their ground state (14 atoms, 54 k-points, further k-points of its own for the field's response): 22 s on 16 vCPUs (AMD EPYC).", "r²SCAN single point with band energies (14 atoms, 54 k-points, bands at 197 k-points): 7 s on 16 vCPUs (AMD EPYC).", "r²SCAN single point with band energies, 5 runs (14 atoms, 54 k-points): from 5 s (bands at 1 k-point) to 14 s (bands at 91 k-points) on 4 vCPUs (AMD EPYC), summing to 35 s.", "Together these used 10 vCPU-minutes."]}}